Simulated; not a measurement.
{"step": "NH3* → NH2* + H*", "covered_by": "Si*, 10 in the cell, or 10.3 a nm²", "face": "CsCl-type RuSi(110)", "about": "Part of a network of reactions for the thermal atomic layer deposition of RuSi on itself. The slab was cut from the crystal at rev-vdW-DF2's lattice (a = 2.931 Å), and is 6.3 Å thick, with its lowest 50% of atoms held and Ru and Si outermost. In rev-vdW-DF2 it had the lowest surface energy of 8 endings of 5 low-index faces that aren't polar, each in its smallest cell, at chemical potentials midway between those of the film's equilibria with its two neighbouring solids. In rev-vdW-DF2's tests of this slab with Cl, CO and an adatom, a finer k-mesh than the energies' moved an energy of adsorption by up to 0.03 eV (1.5%), a wider cell (where the site was the same) by 0.02 eV (1.1%), and more held layers by 0.04 eV (2.2%), where the percentages are of those energies' mean size. The film is taken to be this form of the crystal, though it may grow in another, or be amorphous.", "method": "Plane-wave PAW DFT in our DFT code. rev-vdW-DF2 made the structures and vibrations, from starts that learned potentials proposed, and r²SCAN+rVV10, optB88-vdW and RPBE are single points on those structures. optB88-vdW is close kin to rev-vdW-DF2, so their agreement shows little. RPBE has no dispersion, so it binds large fragments too weakly, to the slab and to each other. A star marks what is adsorbed. Energies are electronic, with no zero-point energy unless they say so. PET-MAD ran with D3 dispersion. The slab is Ru32Si32, with its lowest 32 atoms held, in a cell of 0.97 nm² by 22.5 Å, with a dipole correction. Its k-mesh is 2×2 shifted for structures and 3×3 for energies, which are extrapolated from a Gaussian smearing of 0.2 eV. Each energy had a search for lower electronic states. rev-vdW-DF2's also tested for a magnet, and the other methods have spin only where it found one. In a bond or a structure the slab's atoms are marked (s) and the layer's (l), and z is from the slab's highest atom under the layer alone. Atoms count as bonded within 1.22 times the sum of their covalent radii plus 0.1 Å, and hollows of different stacking aren't told apart. Wavenumbers are with the slab held still, so by the reduced mass the stretch of a bond to one of its atoms is too low, by up to about half where that atom is much the lighter. The layer is held still too, so the stretch of a heavy atom's bond to one of its light atoms can be several times too low. The layer serves as the surface. Its atoms stay near their places in the lowest arrangement found in which all touch the slab, and none of the slab's moves by over about 1.8 Å. Each energy is taken against that layer alone. Whatever the equation names is added to the whole layer. Whether such a layer would form, or last at a process's temperature, isn't tested here. Each reactant and product is at its lowest found, in a cell of its own with the whole layer.", "the_layer_alone_in_rev-vdW-DF2": {"copies_by_their_bonds": {"Si to 2 Ru and 1 Si": 8, "Si to 1 Ru": 2}, "contacts_of_bonding_length_between_copies": {"Si–Si": 13}}, "search": "The learned potential PET-MAD began 18 scans and 40 guesses with the bonds half made, and refined the lowest. DFT tried 1 of its lowest paths, and a lower one may exist. Moves between sites are taken to be faster than the step.", "known_errors": ["Against 15 barriers of small molecules on Ru, Rh, Ir and NiAl, derived from measurements (three are those of functionals that match molecular beams, one of them RPBE), the mean absolute error was 0.41 eV (46% of the mean size) in rev-vdW-DF2, 0.50 (55%) in r²SCAN+rVV10, 0.35 (39%) in optB88-vdW and 0.16 (18%) in RPBE. On average rev-vdW-DF2 put the 7 from the gas 0.56 eV (77%) too low, the 5 splittings on the surface 0.29 eV (31%) too low and the 3 recombinations 0.28 eV (22%) too high. In rev-vdW-DF2, 29 differences between them of over 0.2 eV (0.87 on average) were 58% off, and 86% had the right sign. So rev-vdW-DF2 missed our pass mark (0.2 eV and 25%, with differences under 50% off and 85% right in sign). RPBE met it. Trends between faces are barely tested. No measured case had a halogen, a precursor or a large ligand, or was on Mo or a silicide.", "That check is of clean faces. Among spectators only two values were checked, water's binding among O on Ru and CO's barrier to burning among O on Rh (with 0.44 of a layer, against the measured 0.5), and the mean absolute error was 0.18 eV (20% of the mean size) in rev-vdW-DF2, 0.33 (37%) in r²SCAN+rVV10, 0.18 (21%) in optB88-vdW and 0.27 (30%) in RPBE. These are too few for a pass.", "A lower arrangement may exist. A fragment that is no step's reactant has seldom had such a start.", "Of 161 random states and tops on covered faces, a search twice as long from another seed found one lower by over 0.1 eV for 29 (18%), by 1.12 eV at most, and only a higher one for 25. It found one for 1 of the 2 that had none.", "In 14 random cases with no spin in the narrower cells, VASP's r²SCAN+rVV10 gave the saddles' heights over their two ends within 0.008 eV of this program's on average (1.0% of their mean size), and 0.04 eV at worst."], "outcome": "The top is a saddle that was converged on DFT's forces, with a negative curvature along its mode. DFT relaxations from its two sides gave the structures before and after it. Those could stop at 0.05 eV/Å, so either may be a shelf and no true minimum.", "top_above_the_reactants_eV": {"covered": {"rev-vdW-DF2": 0.43, "r²SCAN+rVV10": 0.3, "optB88-vdW": 0.55, "RPBE": 0.3, "range": "0.25 eV, 63% of their mean size (0.25 eV without RPBE)"}, "clean": {"rev-vdW-DF2": 1.44, "r²SCAN+rVV10": 1.62, "optB88-vdW": 1.37, "RPBE": 1.46}}, "top_above_the_free_molecule_eV": {"covered": {"rev-vdW-DF2": -0.32, "r²SCAN+rVV10": -0.51, "optB88-vdW": -0.27, "RPBE": 0.1, "range": "0.61 eV, 203% of their mean size (0.24 eV without RPBE)", "signs": "differ, but only by RPBE's"}, "clean": {"rev-vdW-DF2": 0.45, "r²SCAN+rVV10": 0.52, "optB88-vdW": 0.41, "RPBE": 0.95}}, "top_above_the_products_eV": {"covered": {"rev-vdW-DF2": 0.71, "r²SCAN+rVV10": 0.74, "optB88-vdW": 0.77, "RPBE": 0.73, "range": "0.06 eV, 8% of their mean size (0.06 eV without RPBE)"}, "clean": {"rev-vdW-DF2": 0.98, "r²SCAN+rVV10": 1.11, "optB88-vdW": 0.95, "RPBE": 0.87}}, "reaction_energy_eV": {"covered": {"rev-vdW-DF2": -0.28, "r²SCAN+rVV10": -0.44, "optB88-vdW": -0.22, "RPBE": -0.43, "range": "0.22 eV, 64% of their mean size (0.22 eV without RPBE)", "signs": "agree"}, "clean": {"rev-vdW-DF2": 0.46, "r²SCAN+rVV10": 0.5, "optB88-vdW": 0.42, "RPBE": 0.6}}, "rise_of_the_top_from_the_clean_face_eV": {"rev-vdW-DF2": -0.77, "r²SCAN+rVV10": -1.03, "optB88-vdW": -0.67, "RPBE": -0.86, "range": "0.36 eV, 43% of their mean size (0.36 eV without RPBE)", "signs": "agree"}, "rates": {"about": "By transition-state theory, at kT/h over the highest in free energy of the top and the two sides, with no tunnelling, diffusion or count of equivalent paths. Where two fragments meet, a constant is per site, and is to be multiplied by both coverages. The adsorbate's atoms vibrate harmonically on a rigid slab, with imaginary modes and those under 50 cm⁻¹ raised to that, which understates the entropy of what is loosely bound. They leave out the layer's own vibrations and the entropy of its arrangements.", "°C": [200, 300, 400], "forward": {"rev-vdW-DF2_zero_point_change_to_the_top_eV": -0.18, "rev-vdW-DF2_prefactor_over_the_top_at_300_°C_per_s": "3.1e+12", "log10_rate_constant_per_s": {"rev-vdW-DF2": [9.8, 10.3, 10.7], "r²SCAN+rVV10": [11.1, 11.4, 11.6], "optB88-vdW": [8.5, 9.2, 9.8], "RPBE": [11.1, 11.4, 11.6], "range": [2.6, 2.2, 1.8], "range_without_RPBE": [2.6, 2.2, 1.8]}}, "backward": {"rev-vdW-DF2_zero_point_change_to_the_top_eV": -0.03, "rev-vdW-DF2_prefactor_over_the_top_at_300_°C_per_s": "2.7e+12", "log10_rate_constant_per_s": {"rev-vdW-DF2": [5.2, 6.4, 7.3], "r²SCAN+rVV10": [4.8, 6.2, 7.1], "optB88-vdW": [4.6, 6.0, 6.9], "RPBE": [5.0, 6.3, 7.2], "range": [0.6, 0.4, 0.4], "range_without_RPBE": [0.6, 0.4, 0.4]}}, "from_the_gas": {"about": "Of an ideal gas that is trapped at every collision, and then either leaves or takes this step, on 15 sites a nm².", "collisions_per_site_and_s_at_10_Pa": [20000.0, 18000.0, 16000.0], "log10_chance_per_collision": {"rev-vdW-DF2": [-0.1, -0.2, -0.5], "r²SCAN+rVV10": [0.0, 0.0, 0.0], "optB88-vdW": [-0.2, -0.5, -0.8], "RPBE": [-3.6, -3.5, -3.4], "range": [3.6, 3.5, 3.4], "range_without_RPBE": [0.2, 0.5, 0.8]}}}, "in_rev-vdW-DF2": {"apart": {"NH3*": "N to 1 Si", "H*": "H to 1 Si", "NH2*": "N to 1 Si"}, "along_the_path": {"before": {"eV_against_the_top_on_the_structures_mesh": -0.35, "parting_N1–H3_Å": 1.04, "bonded": "N to 1 Si"}, "top": {"eV_against_the_top_on_the_structures_mesh": 0.0, "parting_N1–H3_Å": 1.4, "bonded": "N to 1 Si; H to 1 Si"}, "after": {"eV_against_the_top_on_the_structures_mesh": -0.65, "parting_N1–H3_Å": 2.85, "bonded": "N to 1 Si; H to 1 Si"}}, "at_the_top": {"bonds_to_the_slab_Å": {"N1–Si(l)": [1.83], "H3–Si(l)": [1.75]}, "own_bonds_Å": {"N1–H2": 1.03, "N1–H4": 1.03}, "bader_charge_e": -0.47, "bader_charges_e": {"N1": -1.34, "H2": 0.38, "H3": 0.09, "H4": 0.39}, "work_function_eV": {"the_layer_alone": 4.78, "with_it": 4.03}, "wavenumbers_cm-1": "1143i 131 320 390 524 754 804 1104 1141 1497 3332 3429", "structure_Å": "N1 0.00 0.00 3.31; H2 -0.52 0.02 4.20; H3 0.61 1.22 3.01; H4 0.77 -0.68 3.39; Si(l) -1.02 -0.22 1.81; Si(l) 0.95 2.57 1.94"}}, "run_times": ["a search for a fragment's layers with the learned potential PET-MAD (84 atoms): 1,604 s on 16 vCPUs (AMD EPYC).", "anneals by molecular dynamics, and relaxations with a learned potential, and not DFT (74 atoms): 98 s on one shared H100.", "relaxations with a learned potential, and not DFT (74 atoms): 1 s on one shared H100.", "rev-vdW-DF2 relaxation of a slab in our DFT code, 5 runs (74 atoms): 42 to 95 s each on 16 vCPUs (AMD EPYC, Intel Xeon).", "rev-vdW-DF2 single point on a slab in our DFT code, with a search for lower electronic states, 3 runs (74 to 78 atoms): 20 to 693 s each on 16 vCPUs (AMD EPYC, Intel Xeon).", "a search for a fragment's poses with the learned potential PET-MAD (78 atoms): 247 s on 16 vCPUs (Intel Xeon).", "a search for a step's saddles with the learned potential PET-MAD (78 atoms): 1,098 s on 16 vCPUs (Intel Xeon).", "rev-vdW-DF2 search for a saddle and its ends in our DFT code, with the learned potential PET-MAD choosing the steps (78 atoms): 473 s on 16 vCPUs (Intel Xeon).", "r²SCAN+rVV10 single point on a slab in our DFT code, with a search for lower electronic states, 2 runs (74 to 78 atoms): 127 to 247 s each on 16 vCPUs (AMD EPYC, Intel Xeon).", "optB88-vdW single point on a slab in our DFT code, with a search for lower electronic states, 2 runs (74 to 78 atoms): 34 to 75 s each on 16 vCPUs (AMD EPYC, Intel Xeon).", "RPBE single point on a slab in our DFT code, with a search for lower electronic states, 2 runs (74 to 78 atoms): 33 to 80 s each on 16 vCPUs (AMD EPYC, Intel Xeon).", "rev-vdW-DF2 force constants of an adsorbate by finite differences in our DFT code (78 atoms): 253 s on 16 vCPUs (AMD EPYC)."]}